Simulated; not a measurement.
{"formula": "BaIn8", "space_group": "I4/mmm", "property": "plasma frequency and Fermi velocity", "method": {"name": "r²SCAN", "program": "The DFT code and BoltzTraP2 26.3.1", "known_error": "In our tests on 28 metals, its plasma frequencies missed the measured ones by 13% in the median and were mostly too high, most of all in the magnets Fe and FeSn, at 1.7 and 2.6 times the measured."}, "notes": ["BoltzTraP2 interpolated the bands from 1380 irreducible k-points. The sums over the Fermi surface are at 300 K, without spin–orbit coupling. The plasma frequency is Drude's, unscreened. All electrons are taken to have one mean free path λ, which isn't calculated. Correlations that make electrons heavier are left out."], "values": {"plasma_frequency_eV": 5.14, "rms_fermi_velocity_1e5_m_per_s": 8.58, "resistivity_times_mean_free_path_1e-16_ohm_m2": 17.0, "lowest_plasma_frequency_eV": 4.59, "highest_plasma_frequency_eV": 6.1, "resistivity_times_mean_free_path_along_best_axis_1e-16_ohm_m2": 12.6, "resistivity_times_mean_free_path_along_worst_axis_1e-16_ohm_m2": 20.5}, "structure": {"cell": {"a": 10.174, "c": 4.977}, "sites": [["Ba", "2a", 0, 0, 0], ["In", "8h", 0.3154, 0.3154, 0], ["In", "8i", 0.3497, 0, 0]], "relaxed_in": "r²SCAN", "starting_structure": "a calculated one from the Alexandria database"}, "ground_state": {"method": "r²SCAN", "program": "dft", "energy_above_hull_meV_per_atom": 88, "magnetic_order": "none"}, "notes_on_the_results": {"notes": ["The plasma frequency is 4.59 eV in the ab plane and 6.10 along c, with a root mean square of 5.14. On their own k-mesh, these sums have 0.39 states per eV and atom at the Fermi level.", "The resistivity times λ is 20.5 × 10⁻¹⁶ Ω m² in the ab plane and 12.6 along c, with a harmonic mean of 17.0."]}, "run_times": {"this_property": ["r²SCAN single point with band energies (9 atoms, 160 k-points, bands at 42 k-points): 18 s on 4 vCPUs (AMD EPYC).", "r²SCAN single point with band energies, 8 runs (9 atoms, 160 k-points): from 9 s (bands at 210 k-points) to 37 s (bands at 1,380 k-points) on 16 vCPUs (AMD EPYC), summing to 2.4 min.", "BoltzTraP2, band interpolation and Boltzmann transport, 5 runs (9 atoms): from 8 s (6 bands, 42 irreducible k-points) to 19 s (7 bands, 1,380 irreducible k-points) on 4 vCPUs (Intel Xeon), summing to 57 s.", "Together these used 43 vCPU-minutes."]}}